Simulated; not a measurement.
{"formula": "Sr4ZnIr3O12", "space_group": "P-1", "property": "band gap", "method": {"name": "HSE06, without phonons or spin–orbit coupling", "program": "dft", "known_error": "In our one test on a magnet of a 4d or 5d metal HSE06's gap was about 2 eV wider than the measured one, and in 44 magnetic insulators of 3d metals it missed by 0.7 eV on average."}, "notes": ["Whether the gap is direct is left open, since the calculated cell is nearly 2 copies of a smaller one, whose bands it folds together.", "HSE06 with spin–orbit coupling isn't set up here for magnets.", "Spin–orbit coupling, which is left out, may change this gap.", "The remaining notes are on the crystal's structure and ground state.", "Without a U, r²SCAN can turn an insulating oxide or halide with moments into a metal.", "The magnetic orders were compared without spin–orbit coupling, which is strong on Ir, and can change which is lowest.", "r²SCAN can give a metal moments that are too large, or that the real one lacks, and can choose the wrong order."], "caution": "Some of these results are doubtful; see the notes after them.", "structure": {"cell": {"a": 5.622, "b": 5.577, "c": 7.848, "alpha": 89.3, "beta": 89.86, "gamma": 89.95}, "sites": [["Sr", "2i", 0.0052, 0.5235, 0.7591], ["Sr", "2i", 0.5028, 0.0203, 0.7591], ["Zn", "1a", 0, 0, 0], ["Ir", "1b", 0, 0, 0.5], ["Ir", "1e", 0.5, 0.5, 0], ["Ir", "1h", 0.5, 0.5, 0.5], ["O", "2i", 0.0494, 0.0045, 0.2583], ["O", "2i", 0.1943, 0.3038, 0.525], ["O", "2i", 0.2426, 0.2716, 0.9748], ["O", "2i", 0.2737, 0.7593, 0.9718], ["O", "2i", 0.3024, 0.8057, 0.5294], ["O", "2i", 0.439, 0.508, 0.2486]], "relaxed_in": "r²SCAN", "starting_structure": "a calculated one from the Materials Project"}, "values": {"band_gap_eV": 0.54, "gap_type": null, "least_direct_gap_eV": null, "band_gap_with_spin_orbit_eV": null}, "ground_state": {"method": "r²SCAN", "program": "dft", "energy_above_hull_meV_per_atom": 25, "band_gap_eV": 0.0, "band_gap_with_spin_orbit_eV": 0.0, "magnetic_order": "ferromagnetic"}, "notes_on_the_results": {"notes": ["HSE06 can hold up moments and open a false gap in a compound of a 4d or 5d metal that is really a metal, as many ruthenates and molybdates are.", "The structure was relaxed as a metal's, since r²SCAN leaves it no gap.", "The remaining notes are on the crystal's structure and ground state.", "Spin–orbit coupling takes the ground state's density of states at the Fermi level from 0.15 to 0.36 per eV per atom."]}, "run_times": {"this_property": ["HSE06 single point with band energies, 4 runs (20 atoms, 64 k-points, spin-polarised): from 2.1 min (bands at 17 k-points) to 2.9 min (bands at 8 k-points) on 16 vCPUs (AMD EPYC), summing to 10 min.", "PBEsol+U single point, 6 runs (20 atoms, 12 k-points, spin-polarised): 8 to 21 s each on 4 vCPUs, summing to 80 s.", "PBEsol+U search for the lowest filling of the orbitals (20 atoms, 12 k-points, spin-polarised, light settings): 3.9 min on 4 vCPUs (Intel Xeon Platinum 8175M).", "Together these used 3.0 vCPU-hours."]}}